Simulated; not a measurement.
{"series": "The ions of TaCl3X (X doubly bound), in the gas", "what_changes": "the ligand X", "about": "These values are gathered from the members' own records, and the series may have further members that aren't given here. A pair of members is compared in the methods that have both. The methods disagree on it if two put it in opposite orders, each by more than any stated margin, and it's otherwise too close to tell if one is within that margin. Signs are counted likewise. A percentage is null where the mean size is within the margin. Agreement between methods doesn't show that they're right.", "quantities": [{"quantity": "the vertical ionisation energy, in eV", "methods_and_checks": ["Single points in PySCF, in a triple-zeta basis with diffuse functions (quadruple zeta for CCSD(T)), on ωB97X-D3(BJ) structures, with a shared spin–orbit shift and, unless the value is vertical, zero-point energy. A member may never have been made. The check that follows covers only the members that are marked as within it. On 24 measured vertical ionisation energies of transition metals' compounds (d⁰ and d¹⁰ halides and oxides, metallocenes and two carbonyls), ωB97M-V is off by a mean of 0.22 eV (2.3%), which passes the limit of 5% that was set beforehand, as do its trends."], "members": [{"member": "TaOCl3 (X = O)", "ωB97M-V": 11.97, "PBE0-D3(BJ)": 11.6, "r²SCAN-D4": 11.33, "B2GP-PLYP-D3(BJ)": 12.26, "CCSD(T)": 12.09}, {"member": "Ta(NEt)Cl3 (X = NEt, ethylimido)", "ωB97M-V": 9.76, "PBE0-D3(BJ)": 9.57, "r²SCAN-D4": 9.4, "B2GP-PLYP-D3(BJ)": 9.97, "CCSD(T)": 10.02}, {"member": "Ta(NtBu)Cl3 (X = NtBu, tert-butylimido)", "ωB97M-V": 9.61, "PBE0-D3(BJ)": 9.39, "r²SCAN-D4": 9.22, "B2GP-PLYP-D3(BJ)": 9.81}], "agreement": {"margin": 0.05, "all methods": {"on_each_member's_sign": {"agree": 3, "disagree": 0}, "on_each_pair's_order": {"agree": 3, "disagree": 0}}, "PBE0-D3(BJ) against ωB97M-V": {"on_each_member's_sign": {"agree": 3, "disagree": 0}, "on_each_pair's_order": {"agree": 3, "disagree": 0}, "mean_difference": -0.26, "mean_absolute_difference_as_percent_of_the_mean_size": 2.5, "mean_absolute_difference_in_changes_between_members_as_percent_of_their_mean_size": 7.6}, "r²SCAN-D4 against ωB97M-V": {"on_each_member's_sign": {"agree": 3, "disagree": 0}, "on_each_pair's_order": {"agree": 3, "disagree": 0}, "mean_difference": -0.463, "mean_absolute_difference_as_percent_of_the_mean_size": 4.4, "mean_absolute_difference_in_changes_between_members_as_percent_of_their_mean_size": 11.9}, "B2GP-PLYP-D3(BJ) against ωB97M-V": {"on_each_member's_sign": {"agree": 3, "disagree": 0}, "on_each_pair's_order": {"agree": 3, "disagree": 0}, "mean_difference": 0.233, "mean_absolute_difference_as_percent_of_the_mean_size": 2.2, "mean_absolute_difference_in_changes_between_members_as_percent_of_their_mean_size": 3.8}, "CCSD(T) against ωB97M-V": {"on_each_member's_sign": {"agree": 2, "disagree": 0}, "on_each_pair's_order": {"agree": 1, "disagree": 0}, "mean_difference": 0.19, "mean_absolute_difference_as_percent_of_the_mean_size": 1.7, "mean_absolute_difference_in_changes_between_members_as_percent_of_their_mean_size": 6.3}}}, {"quantity": "the adiabatic ionisation energy, in eV", "methods_and_checks": ["Single points in PySCF, in a triple-zeta basis with diffuse functions (quadruple zeta for CCSD(T)), on ωB97X-D3(BJ) structures, with a shared spin–orbit shift and, unless the value is vertical, zero-point energy. A member may never have been made. Each ion has the lowest form that any start reached. Other isomers weren't searched for, and may lie lower. The check that follows covers only the members that are marked as within it. On 23 measured adiabatic ionisation energies of transition metals' compounds (small oxides, carbonyls, Cp compounds and three monofluorides), ωB97M-V is off by a mean of 0.22 eV (2.9%), which passes the limit of 5% that was set beforehand, as do its trends."], "members": [{"member": "TaOCl3 (X = O)", "ωB97M-V": 11.36, "PBE0-D3(BJ)": 11.19, "r²SCAN-D4": 11.12, "B2GP-PLYP-D3(BJ)": 11.57, "CCSD(T)": 11.57}, {"member": "Ta(NEt)Cl3 (X = NEt, ethylimido)", "ωB97M-V": 9.2, "PBE0-D3(BJ)": 9.03, "r²SCAN-D4": 8.89, "B2GP-PLYP-D3(BJ)": 9.39, "CCSD(T)": 9.44}, {"member": "Ta(NtBu)Cl3 (X = NtBu, tert-butylimido)", "ωB97M-V": 9.11, "PBE0-D3(BJ)": 8.91, "r²SCAN-D4": 8.77, "B2GP-PLYP-D3(BJ)": 9.27}], "agreement": {"margin": 0.05, "all methods": {"on_each_member's_sign": {"agree": 3, "disagree": 0}, "on_each_pair's_order": {"agree": 3, "disagree": 0}}, "PBE0-D3(BJ) against ωB97M-V": {"on_each_member's_sign": {"agree": 3, "disagree": 0}, "on_each_pair's_order": {"agree": 3, "disagree": 0}, "mean_difference": -0.18, "mean_absolute_difference_as_percent_of_the_mean_size": 1.8, "mean_absolute_difference_in_changes_between_members_as_percent_of_their_mean_size": 1.3}, "r²SCAN-D4 against ωB97M-V": {"on_each_member's_sign": {"agree": 3, "disagree": 0}, "on_each_pair's_order": {"agree": 3, "disagree": 0}, "mean_difference": -0.297, "mean_absolute_difference_as_percent_of_the_mean_size": 3.0, "mean_absolute_difference_in_changes_between_members_as_percent_of_their_mean_size": 4.4}, "B2GP-PLYP-D3(BJ) against ωB97M-V": {"on_each_member's_sign": {"agree": 3, "disagree": 0}, "on_each_pair's_order": {"agree": 3, "disagree": 0}, "mean_difference": 0.187, "mean_absolute_difference_as_percent_of_the_mean_size": 1.9, "mean_absolute_difference_in_changes_between_members_as_percent_of_their_mean_size": 2.2}, "CCSD(T) against ωB97M-V": {"on_each_member's_sign": {"agree": 2, "disagree": 0}, "on_each_pair's_order": {"agree": 1, "disagree": 0}, "mean_difference": 0.225, "mean_absolute_difference_as_percent_of_the_mean_size": 2.2, "mean_absolute_difference_in_changes_between_members_as_percent_of_their_mean_size": 1.4}}}, {"quantity": "the adiabatic electron affinity, in eV", "methods_and_checks": ["Single points in PySCF, in a triple-zeta basis with diffuse functions (quadruple zeta for CCSD(T)), on ωB97X-D3(BJ) structures, with a shared spin–orbit shift and, unless the value is vertical, zero-point energy. A member may never have been made. Each ion has the lowest form that any start reached. Other isomers weren't searched for, and may lie lower. The check that follows covers only the members that are marked as within it. On 36 measured adiabatic electron affinities of transition metals' compounds (mostly oxides and carbonyls, with only two halides), ωB97M-V is off by a mean of 0.20 eV (9.8%), which passes the limit of 12% that was set beforehand, as do its trends."], "members": [{"member": "TaOCl3 (X = O)", "ωB97M-V": 1.69, "PBE0-D3(BJ)": 1.55, "r²SCAN-D4": 1.45, "B2GP-PLYP-D3(BJ)": 1.46, "CCSD(T)": 1.56}, {"member": "Ta(NEt)Cl3 (X = NEt, ethylimido)", "ωB97M-V": 1.24, "PBE0-D3(BJ)": 1.09, "r²SCAN-D4": 1.04, "B2GP-PLYP-D3(BJ)": 0.98, "CCSD(T)": 1.11}, {"member": "Ta(NtBu)Cl3 (X = NtBu, tert-butylimido)", "ωB97M-V": 1.26, "PBE0-D3(BJ)": 1.11, "r²SCAN-D4": 1.06, "B2GP-PLYP-D3(BJ)": 1.0}], "agreement": {"margin": 0.05, "all methods": {"on_each_member's_sign": {"agree": 3, "disagree": 0}, "on_each_pair's_order": {"agree": 2, "disagree": 0, "too_close_to_tell": 1}}, "PBE0-D3(BJ) against ωB97M-V": {"on_each_member's_sign": {"agree": 3, "disagree": 0}, "on_each_pair's_order": {"agree": 2, "disagree": 0, "too_close_to_tell": 1}, "mean_difference": -0.147, "mean_absolute_difference_as_percent_of_the_mean_size": 10.5, "mean_absolute_difference_in_changes_between_members_as_percent_of_their_mean_size": 2.2}, "r²SCAN-D4 against ωB97M-V": {"on_each_member's_sign": {"agree": 3, "disagree": 0}, "on_each_pair's_order": {"agree": 2, "disagree": 0, "too_close_to_tell": 1}, "mean_difference": -0.213, "mean_absolute_difference_as_percent_of_the_mean_size": 15.3, "mean_absolute_difference_in_changes_between_members_as_percent_of_their_mean_size": 8.9}, "B2GP-PLYP-D3(BJ) against ωB97M-V": {"on_each_member's_sign": {"agree": 3, "disagree": 0}, "on_each_pair's_order": {"agree": 2, "disagree": 0, "too_close_to_tell": 1}, "mean_difference": -0.25, "mean_absolute_difference_as_percent_of_the_mean_size": 17.9, "mean_absolute_difference_in_changes_between_members_as_percent_of_their_mean_size": 6.7}, "CCSD(T) against ωB97M-V": {"on_each_member's_sign": {"agree": 2, "disagree": 0}, "on_each_pair's_order": {"agree": 1, "disagree": 0}, "mean_difference": -0.13, "mean_absolute_difference_as_percent_of_the_mean_size": 8.9, "mean_absolute_difference_in_changes_between_members_as_percent_of_their_mean_size": 0.0}}}, {"quantity": "the peak of the total cross section for ionisation by electrons, in Å²", "methods_and_checks": ["The binary-encounter-Bethe (BEB) model, on PySCF's Hartree–Fock orbitals with its threshold moved to DFT's ionisation energy, or on G₀W₀'s levels from ωB97X-D3(BJ). Both have core potentials beyond Ne. On 1 measured peak cross section of a transition metal's compound, BEB on Hartree–Fock's levels is off by 0.30 Å² (2.0%), but that is too few to judge."], "members": [{"member": "TaOCl3 (X = O)", "BEB on Hartree–Fock's levels": 13.3, "BEB on G₀W₀'s levels": 15.1}, {"member": "Ta(NEt)Cl3 (X = NEt, ethylimido)", "BEB on Hartree–Fock's levels": 19.9, "BEB on G₀W₀'s levels": 22.4}, {"member": "Ta(NtBu)Cl3 (X = NtBu, tert-butylimido)", "BEB on Hartree–Fock's levels": 24.8, "BEB on G₀W₀'s levels": 28.1}], "agreement": {"BEB on G₀W₀'s levels against BEB on Hartree–Fock's levels": {"on_each_member's_sign": {"agree": 3, "disagree": 0}, "on_each_pair's_order": {"agree": 3, "disagree": 0}, "mean_difference": 2.53, "mean_absolute_difference_as_percent_of_the_mean_size": 13.1, "mean_absolute_difference_in_changes_between_members_as_percent_of_their_mean_size": 13.0}}}, {"quantity": "the mean static electronic polarisability, in Å³", "methods_and_checks": ["ωB97M-V without its VV10 term, in PySCF, with all electrons in x2c-TZVPPall and diffuse functions. The polarisability is the electronic part alone, from the dipole in small static fields. The check that follows covers only the members that are marked as within it. On 16 measured polarisabilities (of hydrides, halides, three metallocenes and OsO4), ωB97M-V is off by a mean of 0.31 Å³ (3.6%), which passes the limit of 6% that was set beforehand, as do its trends."], "members": [{"member": "TaOCl3 (X = O)", "ωB97M-V": 12.2}, {"member": "Ta(NEt)Cl3 (X = NEt, ethylimido)", "ωB97M-V": 17.4}, {"member": "Ta(NtBu)Cl3 (X = NtBu, tert-butylimido)", "ωB97M-V": 21.0}]}]}